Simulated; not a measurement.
{"material": "amorphous SiO₂/largely crystalline HfO₂ with an oxide layer of Ra, at 3.6×10¹⁴ cations/cm²", "family": "thinner and thicker dipole layers between amorphous silica and largely crystalline hafnia", "design": {"dopant": "Ra", "codopant": null, "share": 50, "cations": 4}, "added_cations_1e14_per_cm2": {"Ra": 3.63}, "method": "Learned potentials made this structure. NEP89 quenched the two films, and PET-MAD relaxed them, and then, with every mass set to 25 u, melted the middle of the stack at 5000 K, held it at 3200 K for 4.5 ps, cooled it to 1400 K in 9 ps and then to 100 K, and relaxed it. r²SCAN at 500 eV (PAW, Γ point, dipole correction) then relaxed it for up to 12 steps, towards 0.12 eV/Å. Atoms tagged 0 stayed where the potentials put them, and those tagged 2 moved as one body. The undoped stacks' and crystalline oxides' values were calculated beforehand in the DFT code, with the same PAW files. A threshold shift is the vacuum step of a blank, which is the same stack with a layer of HfO₂, less this stack's. The blank's layer has as many cations as this one. What HSE06 adds to the blank is taken from a blank with eight. No cell was tested for whether bonds still join the silica to the hafnia.", "check_against_measurements": "At this dose the method failed its check. With La, Al and Y, mean shifts from the blank were 0.165 V off, where predicting no shift gives 0.166, though the three came out in the measured order. From the stack with no layer, which wasn't the check's zero, they were 0.05 V off. The measured values were interpolated or scaled from other doses, and the other elements and quantities are unchecked at this one. No measured shift was compared for Ra.", "limits": "There is no silicon channel, gate metal or fixed charge, and the layer was put at the interface by hand. The potentials have no explicit long-range electrostatics. PET-MAD's energies favour large dipoles more than r²SCAN's do, so it probably exaggerates differences between layers. The slab's free faces can set its gap. The melt's height is fixed by an assumed volume for each oxide, which the added thickness mostly repeats.", "note": "This is one small glass. Its step scatters from glass to glass by 0.6 to 1.2 V, depending on the layer, so only the mean of many is a prediction. A state's shares are as the DFT code divides it among the atoms, and another division would give other shares.", "zero_of_the_shifts": "The blank only adds HfO₂ to HfO₂, which should shift nothing, yet its vacuum step lies 0.21 ± 0.05 V from that of the stack with no layer, for an unknown cause. So the zero of these shifts is unsure by about that much, and those from the blank were mostly more negative than the measured ones.", "threshold_shift_of_all_cells_V": {"mean": -0.875, "standard_error": 0.082, "cells": 128, "mean_from_the_stack_with_no_layer": -0.662}, "r2SCAN": {"vacuum_step_hafnia_less_silica_eV": -0.233, "slab_gap_eV": 3.875, "highest_filled_state_shares": {"Si": 0.0, "O": 0.93, "Hf": 0.05, "Ra": 0.02}, "lowest_empty_state_shares": {"Si": 0.26, "O": 0.68, "Hf": 0.02, "Ra": 0.04}, "threshold_shift_V": -1.088, "largest_force_left_eV_per_angstrom": 0.111, "dopants": {"Ra": {"effective_coordination_number": 5.58, "oxygen_bond_angstrom": 2.805, "share_of_its_oxygens_on_Si": 0.48, "share_of_its_oxygens_on_Hf": 0.57}}, "Si_O_Si_bridges": 46, "oxygens_on_one_Si": 4, "O_O_bonds": 0}, "structure_from_the_learned_potentials": {"cell_angstrom": [10.5, 10.5, 28.0], "elements": "Si Si O O O O Si Si O Si Si Si O O Si O O O O O Si Si Si O Si Si O O Si Si O Si O O O O O Si Si O O O O O O O O O O O Si O Si O O O Si O O O Si O O O O O O O O Si Si O O O O O Hf Hf Hf O O O Hf O O O O O Hf O Hf O Hf O O O O Hf O O Hf O Hf Hf Hf O O Hf Hf O Hf O O O O O Hf O O O O O Hf Hf Hf O Hf O Hf O O O O O O Hf O O O O O Hf O Hf Ra O O Ra Ra Ra O O", "tags": "11101110100010000010101010011111000100001110011001001010010111100110010111211111121212222121212112221222111211222212111221212112221111222222112111111111", "positions_angstrom": [[2.237, 10.224, 12.555], [8.152, 1.056, 9.038], [1.704, 5.636, 9.317], [2.651, 1.291, 7.07], [4.328, 8.182, 13.173], [9.416, 0.501, 9.896], [5.087, 7.637, 11.911], [8.625, 1.405, 5.961], [8.747, 9.787, 12.021], [2.862, 2.906, 7.001], [1.826, 6.92, 8.354], [10.411, 3.842, 5.911], [9.117, 7.119, 11.945], [6.499, 3.457, 7.234], [7.624, 4.631, 7.278], [4.256, 3.054, 6.079], [7.015, 5.874, 6.454], [8.949, 10.359, 5.538], [6.648, 8.133, 12.216], [7.37, 8.236, 5.412], [9.798, 0.473, 11.455], [3.783, 0.12, 7.108], [2.297, 4.206, 9.675], [3.461, 9.398, 6.077], [8.096, 8.328, 11.539], [7.291, 8.768, 8.619], [8.755, 1.414, 7.604], [8.735, 5.48, 13.913], [0.451, 3.237, 11.697], [7.296, 3.99, 10.097], [10.381, 4.722, 12.009], [4.653, 4.446, 11.643], [2.096, 7.242, 5.207], [6.136, 8.044, 7.729], [7.091, 1.838, 5.475], [3.165, 1.056, 12.986], [9.135, 4.276, 6.824], [0.604, 6.722, 5.695], [6.324, 7.329, 6.265], [3.176, 3.6, 8.459], [1.935, 9.342, 13.824], [0.767, 0.094, 11.893], [7.644, 2.417, 9.79], [7.843, 4.937, 8.842], [9.776, 2.42, 5.329], [7.777, 8.104, 9.982], [1.95, 8.207, 9.362], [1.421, 3.504, 6.494], [3.222, 7.095, 7.53], [2.828, 2.603, 15.138], [3.409, 7.758, 6.052], [8.639, 8.682, 7.66], [8.97, 5.512, 12.345], [4.869, 7.239, 5.543], [4.547, 8.015, 10.392], [10.0, 7.893, 5.43], [8.78, 8.806, 6.011], [3.008, 9.84, 11.168], [7.026, 10.352, 8.866], [7.932, 4.688, 11.413], [2.974, 2.574, 13.54], [5.72, 3.904, 10.551], [5.102, 5.952, 12.084], [5.224, 0.85, 6.883], [3.758, 9.966, 8.569], [1.115, 3.199, 10.218], [3.228, 4.483, 10.941], [0.204, 5.249, 5.074], [0.657, 6.54, 7.312], [3.321, 9.009, 9.832], [5.748, 2.313, 6.362], [9.77, 2.09, 11.931], [6.132, 4.346, 17.268], [6.187, 2.492, 19.21], [7.917, 2.466, 22.92], [8.679, 4.352, 17.194], [7.5, 5.934, 17.765], [4.745, 4.244, 18.793], [4.784, 7.703, 18.81], [3.66, 6.001, 18.981], [3.686, 9.482, 19.106], [2.667, 5.97, 22.914], [10.062, 7.724, 18.764], [10.358, 2.469, 22.863], [1.045, 0.734, 17.206], [7.919, 5.964, 22.916], [2.66, 9.47, 22.918], [10.312, 7.721, 20.907], [9.063, 7.718, 22.493], [3.608, 0.568, 17.087], [6.476, 9.466, 21.393], [0.962, 2.49, 19.259], [9.064, 0.715, 22.495], [0.897, 5.947, 19.101], [7.589, 4.212, 21.104], [9.001, 2.238, 18.439], [6.133, 7.529, 17.233], [3.81, 0.717, 22.493], [5.062, 0.716, 20.909], [7.592, 0.713, 21.107], [2.443, 2.462, 17.218], [5.063, 7.715, 20.906], [3.81, 7.718, 22.49], [3.813, 4.218, 22.495], [10.312, 0.753, 18.814], [3.422, 7.796, 17.175], [3.433, 4.312, 17.172], [1.227, 5.97, 21.387], [7.412, 9.214, 17.323], [6.183, 5.967, 19.303], [6.477, 5.964, 21.392], [7.59, 7.717, 21.105], [5.062, 4.216, 20.91], [10.314, 0.717, 20.908], [1.002, 9.487, 19.271], [10.359, 5.97, 22.86], [2.152, 5.956, 17.399], [0.91, 4.033, 17.198], [7.578, 2.272, 15.462], [2.34, 7.721, 21.099], [2.342, 0.72, 21.102], [6.21, 9.388, 19.191], [6.476, 2.463, 21.393], [7.312, 2.624, 17.344], [1.224, 9.47, 21.388], [9.049, 9.652, 18.493], [4.935, 0.689, 18.764], [10.354, 9.47, 22.863], [1.227, 2.469, 21.39], [2.665, 2.47, 22.919], [7.603, 9.451, 15.444], [0.896, 7.912, 17.277], [8.93, 5.937, 19.17], [8.702, 7.498, 17.194], [5.101, 9.466, 22.861], [9.064, 4.214, 22.491], [5.107, 2.466, 22.867], [5.109, 5.97, 22.866], [7.912, 9.466, 22.926], [2.341, 4.219, 21.104], [3.702, 2.422, 18.817], [10.123, 4.164, 18.757], [10.313, 4.215, 20.905], [2.327, 9.496, 17.648], [4.442, 6.361, 14.923], [1.923, 6.112, 15.454], [6.412, 0.674, 17.322], [0.008, 7.858, 14.686], [5.858, 0.421, 14.535], [9.842, 3.413, 14.953], [4.292, 3.503, 12.99], [1.564, 3.064, 12.869]]}, "structure_after_r2SCAN": {"cell_angstrom": [10.5, 10.5, 28.0], "elements": "Si Si O O O O Si Si O Si Si Si O O Si O O O O O Si Si Si O Si Si O O Si Si O Si O O O O O Si Si O O O O O O O O O O O Si O Si O O O Si O O O Si O O O O O O O O Si Si O O O O O Hf Hf Hf O O O Hf O O O O O Hf O Hf O Hf O O O O Hf O O Hf O Hf Hf Hf O O Hf Hf O Hf O O O O O Hf O O O O O Hf Hf Hf O Hf O Hf O O O O O O Hf O O O O O Hf O Hf Ra O O Ra Ra Ra O O", "tags": "11101110100010000010101010011111000100001110011001001010010111100110010111211111121212222121212112221222111211222212111221212112221111222222112111111111", "positions_angstrom": [[2.249, 10.235, 12.493], [8.151, 1.055, 9.038], [1.693, 5.631, 9.296], [2.651, 1.291, 7.07], [4.373, 8.184, 13.192], [9.424, 0.481, 9.85], [5.101, 7.63, 11.92], [8.625, 1.405, 5.961], [8.821, 9.751, 11.975], [2.862, 2.906, 7.001], [1.826, 6.92, 8.354], [10.411, 3.842, 5.911], [9.126, 7.082, 11.912], [6.499, 3.457, 7.234], [7.624, 4.631, 7.278], [4.256, 3.054, 6.079], [7.015, 5.874, 6.454], [8.949, 10.359, 5.538], [6.664, 8.166, 12.168], [7.37, 8.236, 5.412], [9.836, 0.46, 11.404], [3.783, 0.12, 7.108], [2.287, 4.205, 9.669], [3.461, 9.398, 6.077], [8.129, 8.302, 11.516], [7.291, 8.768, 8.619], [8.755, 1.414, 7.604], [8.755, 5.451, 13.892], [0.446, 3.203, 11.646], [7.288, 3.986, 10.097], [10.375, 4.682, 11.963], [4.65, 4.446, 11.624], [2.096, 7.242, 5.207], [6.136, 8.044, 7.729], [7.091, 1.838, 5.475], [3.23, 1.034, 12.905], [9.135, 4.276, 6.824], [0.604, 6.722, 5.695], [6.324, 7.329, 6.265], [3.176, 3.6, 8.459], [1.805, 9.376, 13.722], [0.854, 0.18, 11.708], [7.641, 2.413, 9.779], [7.843, 4.937, 8.842], [9.776, 2.42, 5.329], [7.805, 8.086, 9.954], [1.953, 8.205, 9.35], [1.421, 3.504, 6.494], [3.222, 7.095, 7.53], [2.765, 2.502, 15.057], [3.409, 7.758, 6.052], [8.639, 8.682, 7.66], [8.981, 5.479, 12.334], [4.869, 7.239, 5.543], [4.564, 7.977, 10.375], [10.0, 7.893, 5.43], [8.78, 8.806, 6.011], [3.056, 9.803, 11.146], [7.026, 10.352, 8.866], [7.917, 4.677, 11.406], [2.984, 2.53, 13.478], [5.71, 3.884, 10.53], [5.128, 5.941, 12.062], [5.224, 0.85, 6.883], [3.758, 9.966, 8.569], [1.106, 3.187, 10.161], [3.229, 4.509, 10.914], [0.204, 5.249, 5.074], [0.657, 6.54, 7.312], [3.346, 8.978, 9.822], [5.748, 2.313, 6.362], [9.756, 2.068, 11.888], [6.214, 4.181, 17.12], [6.271, 2.318, 19.072], [7.984, 2.289, 22.79], [8.768, 4.186, 17.1], [7.59, 5.763, 17.651], [4.832, 4.078, 18.65], [4.864, 7.539, 18.663], [3.745, 5.841, 18.843], [3.766, 9.317, 18.971], [2.734, 5.794, 22.783], [10.149, 7.554, 18.644], [10.425, 2.292, 22.732], [1.113, 0.563, 17.088], [7.986, 5.788, 22.785], [2.727, 9.293, 22.787], [10.379, 7.544, 20.776], [9.13, 7.541, 22.362], [3.683, 0.424, 16.972], [6.543, 9.289, 21.262], [1.049, 2.305, 19.137], [9.131, 0.538, 22.364], [0.961, 5.775, 18.99], [7.656, 4.036, 20.973], [9.089, 2.054, 18.302], [6.225, 7.367, 17.088], [3.877, 0.54, 22.362], [5.129, 0.539, 20.778], [7.658, 0.536, 20.976], [2.497, 2.296, 17.153], [5.13, 7.538, 20.776], [3.877, 7.542, 22.359], [3.88, 4.041, 22.364], [10.386, 0.576, 18.686], [3.519, 7.64, 17.031], [3.519, 4.136, 17.054], [1.294, 5.794, 21.256], [7.512, 9.048, 17.183], [6.257, 5.795, 19.172], [6.544, 5.788, 21.261], [7.657, 7.54, 20.974], [5.129, 4.039, 20.779], [10.381, 0.54, 20.777], [1.084, 9.316, 19.146], [10.426, 5.793, 22.73], [2.202, 5.782, 17.266], [0.992, 3.871, 17.129], [7.731, 2.122, 15.326], [2.407, 7.544, 20.968], [2.409, 0.543, 20.971], [6.29, 9.218, 19.063], [6.543, 2.286, 21.262], [7.414, 2.461, 17.179], [1.291, 9.293, 21.257], [9.131, 9.482, 18.366], [5.027, 0.526, 18.617], [10.421, 9.293, 22.732], [1.294, 2.292, 21.259], [2.732, 2.293, 22.788], [7.828, 9.302, 15.329], [0.993, 7.73, 17.18], [8.992, 5.77, 19.075], [8.796, 7.322, 17.092], [5.168, 9.289, 22.73], [9.131, 4.037, 22.36], [5.174, 2.289, 22.736], [5.176, 5.793, 22.736], [7.979, 9.289, 22.795], [2.408, 4.042, 20.973], [3.787, 2.258, 18.716], [10.184, 3.99, 18.644], [10.38, 4.038, 20.774], [2.415, 9.326, 17.516], [4.547, 6.137, 14.891], [1.926, 5.889, 15.352], [6.488, 0.493, 17.164], [-0.077, 7.777, 14.661], [5.989, 0.254, 14.346], [10.069, 3.384, 14.891], [4.279, 3.51, 12.965], [1.581, 3.013, 12.786]]}, "run_times": ["melt and quench of 2 cells with the learned potential PET-MAD, 64 runs (152 atoms): 1,861 to 4,522 s each on 4 vCPUs (AMD EPYC, Intel Xeon).", "r²SCAN relaxation, 128 runs (152 atoms): 225 to 1,373 s each on 16 vCPUs (AMD EPYC, Intel Xeon).", "HSE06 single point, 4 runs (152 atoms): 377 to 443 s each on 16 vCPUs (AMD EPYC)."]}